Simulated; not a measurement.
{"compound": "Au(CNtBu)(CF3)", "formula": "C6H9AuF3N", "g_per_mol": 349.1, "ligands_with_charges_guessed_from_their_bond_lengths": {"CNtBu": "CC(C)(C)[N+]#[C-], bound by 1 C", "CF3": "F[C-](F)F, bound by 1 C"}, "crystal": "The start is a measured structure (at 100 K, Blaya et al., 2014, doi:10.1021/om500669j; COD 4084568). Some of its sites were disordered, and only one of each was kept. As it's used here, it's in P2_1/c and is made of molecules, with 8 C6H9AuF3N in a primitive cell.", "method": "Plane-wave PAW DFT in VASP 6.6.1, at 520 eV, without spin–orbit coupling. rev-vdW-DF2 relaxed the crystal, with its cell and in its starting symmetry unless a mode at Γ proved clearly unstable, and the free molecule. r²SCAN-D4, r²SCAN+rVV10 and, in all but the dearest crystals, PBE0-D4 are single points on those structures. The compound is taken to stay this crystal and to evaporate whole: melting, other crystal forms, the loss of a ligand and decomposition weren't calculated, so a value doesn't show that it can be sublimed. Each molecule is in a cube that keeps it over 9 Å from its images, with a dipole correction. The crystal's k-mesh is 2×2×1 for its energies, in a primitive cell of 10.2×11.1×16.8 Å, and repeats over at least 10.5 Å for its relaxation. PBE0's exact exchange is cut off at 7 Å in both phases. No larger or smaller molecule was tried in the vapour. Every method shares rev-vdW-DF2's harmonic vibrations. The crystal has no thermal expansion or disorder, which overstates the entropy of sublimation and the pressure. The gas is ideal, with one conformer and any mirror image. Above its melting point the real pressure is the liquid's, which is lower. The vibrations come from finite differences, of 0.007 Å in the gas and 0.007 Å in the crystal, in a cell of 320 atoms at one k-point, with Phonopy and no dipole–dipole correction. Imaginary modes count as real, and none as under 8 cm⁻¹. By our own approximation, each group that can turn has a weak further spring, so that its entropy tends to a free rotor's and doesn't grow without limit.", "known_errors": ["In a check against measurements, rev-vdW-DF2 met our marks for enthalpies and temperatures, but missed our mark for changes between like compounds. They're mostly halides, carbonyls, cyclopentadienyls and β-diketonates, with no amide or alkoxide. Some vibrations, single points and gases' shapes were redone after its first scores.", "On 69 measured crystals the enthalpy's mean error was 13% in rev-vdW-DF2, 13% in r²SCAN-D4, 19% in r²SCAN+rVV10 and 11% in PBE0-D4, with biases of +8%, +3%, +17% and +3%. Part of that is the measurements', as two of one compound differ by 13% on average, in the 39 that have several. In rev-vdW-DF2 the change between 92 like pairs was off by 14 kJ/mol (81% of its mean size), with the right sign in 40 of the 53 changes of 10 kJ/mol or more.", "On 29, the kelvins at which a measured pressure is reached were off by 8%, 12%, 8% and 12%, in that order of methods, and the pressures by a mean 1.0, 1.6, 1.0 and 1.7 powers of ten. For the 16 metal-organics, hypothetical packings included, log10 of the calculated pressure over the measured one averaged +1.2, +1.9, +0.1 and +2.4, and 9 M(acac)3's entropies of sublimation were 12 to 20% too high, which r²SCAN+rVV10's high enthalpies offset.", "Hypothetical packings were off by 24% in 25 enthalpies and 15% in 6 temperatures, in rev-vdW-DF2. The worst temperature, ZrBr4's, was off by -44%.", "A second DFT program, our DFT code, repeated 44 early crystals' static energies on the same structures. It differed by a mean 1.5% in r²SCAN+rVV10, but was always lower in rev-vdW-DF2: by 4 to 7% for compounds with carbon, and by up to 18% for halides.", "In small crystals, 680 eV (six tested) or finer grids (five) moved the static energies by 0.6% at most. Another 3 Å on the least vacuum and the mesh's least repeat (eleven) moved them by up to 0.3%, or 2% in SbI3. A larger cell for the vibrations moved six crystals' entropies by up to 1.6%, and their lowest optical modes by up to 7%, but in 39 whose first cell had forces of over 0.04 eV/Å it moved the entropy by up to 6%, and in 17 of those a low mode by 10 to 58%. ", "For a random 30 early molecules of over 35 atoms, a longer search of the gas's shapes, from another seed, gained at most 0.6 kJ/mol (0.3% of the static energy). "], "spin": {"net_unpaired_electrons": "0", "about": "No other spin of the crystal's own molecule was calculated."}, "sublimation": [{"change": "Au(CNtBu)(CF3), crystal → Au(CNtBu)(CF3), gas", "static_energy_kJ_per_mol": {"rev-vdW-DF2": 107.7, "r²SCAN-D4": 110.2, "r²SCAN+rVV10": 122.3, "PBE0-D4": 103.5, "range": "18.8 kJ/mol, 17% of their mean size"}, "enthalpy_at_298_K_kJ_per_mol": {"rev-vdW-DF2": 102.5, "r²SCAN-D4": 104.9, "r²SCAN+rVV10": 117.0, "PBE0-D4": 98.2, "range": "18.8 kJ/mol, 18% of their mean size"}, "entropy_at_298_K_and_1_bar_J_per_mol_K": 198, "zero_point_change_kJ_per_mol": -2.1}], "vapour_pressure_over_the_crystal": {"°C": [25, 75, 125, 175], "log10_Pa": {"rev-vdW-DF2": [0.0], "r²SCAN-D4": [-3.0, -0.4, 1.5, 3.0], "r²SCAN+rVV10": [-5.2, -2.2, 0.0, 1.6], "PBE0-D4": [0.6, 2.4, 3.8]}, "K_at_which_it_is_133_Pa_(1_Torr)": {"rev-vdW-DF2": 406, "r²SCAN-D4": 416, "r²SCAN+rVV10": 465, "PBE0-D4": 389, "range": "76 K, 18% of their mean size"}}, "parts_of_the_first_static_energy_kJ_per_mol": {"parting_the_rigid_molecules_in_rev-vdW-DF2": 110.1, "their_relaxing_in_the_gas_in_rev-vdW-DF2": -2.4, "the_D4_term_of_r²SCAN-D4": 40.9, "the_D4_term_of_PBE0-D4": 73.9}, "in_rev-vdW-DF2": {"mean_bonds_Å": {"measured": {"Au–C": 2.012}, "relaxed_crystal": {"Au–C": 2.014}, "gas": {"Au–C": 2.012}}, "crystal": {"density_g_per_cm3": 2.586, "short_contacts_between_molecules_Å": {"F···H": 2.5, "F···C": 3.2, "C···H": 3.02, "Au···Au": 3.14}, "lowest_optical_modes_at_Γ_cm-1": "14 15 16 18 19 20 22 22 22 24 24 27", "space_group": "P2_1/c", "hall_symbol": "-P 2ybc", "cell_Å_and_degrees": [11.114, 16.755, 10.236, 90.0, 109.804, 90.0], "fractional_sites": "Au 0.1888 0.6310 0.1277; Au 0.0838 0.7069 0.8297; F 0.4519 0.5710 0.2314; F 0.4419 0.7007 0.2579; F 0.4192 0.6508 0.0526; F 0.8439 0.6187 0.7248; F 0.9416 0.6262 0.5707; F 0.0103 0.5423 0.7452; N 0.8956 0.6290 0.0841; N 0.2653 0.8392 0.0104; C 0.0040 0.6264 0.0984; C 0.3822 0.6386 0.1682; C 0.7677 0.6421 0.2293; C 0.6972 0.5572 0.0101; C 0.7039 0.7077 0.9914; C 0.7642 0.6341 0.0785; C 0.1971 0.7913 0.9410; C 0.9654 0.6201 0.7129; C 0.3386 0.9028 0.2343; C 0.4844 0.8827 0.0937; C 0.2975 0.9801 0.0107; C 0.3477 0.9019 0.0883; H 0.8140 0.5898 0.2909; H 0.6693 0.6468 0.2302; H 0.8213 0.6959 0.2778; H 0.6979 0.5524 0.9031; H 0.5974 0.5585 0.0075; H 0.7451 0.5044 0.0688; H 0.7542 0.7626 0.0385; H 0.6035 0.7121 0.9857; H 0.7067 0.7019 0.8854; H 0.2400 0.9152 0.2298; H 0.4016 0.9502 0.2948; H 0.3692 0.8453 0.2869; H 0.5162 0.8254 0.1467; H 0.5484 0.9302 0.1520; H 0.4901 0.8796 0.9888; H 0.3004 0.9779 0.9043; H 0.1981 0.9908 0.0047; H 0.3573 0.0298 0.0669"}, "gas": {"Au(CNtBu)(CF3)": {"search": "The learned potential OrbMol-v2 relaxed 24 shaken starts, with any groups turned, and no other isomer tried. DFT relaxed the shape that it has in the crystal's start, and the potential's lowest. The first ended lower, by 0.4 kJ/mol.", "ligand_atoms_at_bonding_distance": "Au has 2 C", "dipole_D": 11.81, "symmetry_within_0.3_Å_with_its_nearly_free_rotors_taken_as_round": {"symmetry_number": 3}, "lowest_modes_cm-1": "6i 26 26 88 88 196 208 208 210 258 268 268", "structure_Å": "Au -0.243 -0.322 0.310; F -1.624 -2.800 0.943; F -2.385 -1.103 2.112; F -0.469 -2.034 2.647; N 1.256 1.665 -1.599; C 0.697 0.924 -0.888; C -1.225 -1.624 1.560; C 0.889 3.473 -3.143; C 2.702 1.743 -3.520; C 2.914 3.408 -1.621; C 1.946 2.580 -2.478; H 0.181 2.871 -3.729; H 1.392 4.180 -3.818; H 0.330 4.045 -2.389; H 3.435 1.083 -3.035; H 3.237 2.420 -4.202; H 2.006 1.129 -4.108; H 2.369 3.979 -0.857; H 3.453 4.113 -2.269; H 3.648 2.759 -1.123"}}}, "doubts": ["Some of these results are doubtful; see the notes after them."], "notes_on_the_results": {"doubts": ["Free Au(CNtBu)(CF3) has 1 mode under 15 cm⁻¹ in size. Unless it's only a group's turning, such a mode swings too far in the harmonic model, and each may overstate the pressure two to four times."]}, "run_times": ["r²SCAN single point on a molecule, to choose its spin, in VASP (20 atoms): 63 s on 16 vCPUs (AMD EPYC).", "rev-vdW-DF2 relaxation of a crystal and its cell in VASP (160 atoms): 2,703 s on 16 vCPUs (AMD EPYC).", "rev-vdW-DF2 force constants of a crystal by finite differences in VASP, 30 runs (320 atoms): 1,772 to 3,593 s each on 32 vCPUs (AMD EPYC, Intel Xeon).", "phonons and free energies from the force constants, in Phonopy (160 atoms): 6 s on 4 vCPUs (AMD EPYC).", "single points on a crystal, up to r²SCAN+rVV10, in VASP (160 atoms): 855 s on 16 vCPUs (AMD EPYC).", "single points on a crystal, up to PBE0, in VASP (160 atoms): 5,675 s on 32 vCPUs (AMD EPYC).", "rev-vdW-DF2 single point on a molecule in its crystal's shape, in VASP, 2 runs (20 atoms): 75 to 86 s each on 16 vCPUs (AMD EPYC).", "a search of a molecule's shapes, with the learned potential OrbMol-v2 (20 atoms): 22 s on 8 vCPUs (Intel Xeon).", "rev-vdW-DF2 relaxation of a molecule in VASP, 2 runs (20 atoms): 832 to 1,171 s each on 16 vCPUs (AMD EPYC, Intel Xeon).", "rev-vdW-DF2 force constants of a molecule by finite differences in VASP (20 atoms): 1,463 s on 16 vCPUs (Intel Xeon).", "single points on a molecule, up to r²SCAN+rVV10, in VASP (20 atoms): 231 s on 16 vCPUs (AMD EPYC).", "single points on a molecule, up to PBE0, in VASP (20 atoms): 233 s on 16 vCPUs (Intel Xeon)."]}